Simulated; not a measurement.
{"formula": "InGeTe3", "space_group": "P-31m", "property": "point defect", "of": {"defect": "F on Te's site"}, "method": {"name": "HSE06 supercell at one k-point, with the atoms held where r²SCAN+rVV10 left them after a search in PBEsol, and corrected for its size", "program": "VASP 6.6.1, with our DFT code for the band gap and the permittivities, and pydefect 0.10.1 for the correction", "known_error": "Twenty donors' levels were 0.13 eV from measured ones on average, but the eight deeper than 0.1 eV were 0.3 off and the worst 1.2."}, "notes": ["Charges from +1 to −1 were calculated, in a supercell of 50 atoms whose images lie 10.2 Å apart. There, at one mean-value k-point, away from Γ, VASP relaxed eleven defect structures with PBEsol, and then, with r²SCAN+rVV10, the best at each charge that the defect held. A relaxation stops, often at its first step in the second functional, once it is predicted to gain under 4 meV more in the first or 8 meV in the second, and that gain is counted. One that runs out of steps may have up to 50 meV left. The size correction (after Kumagai and Oba) uses a static permittivity of 10 to 22 by axis.", "Only the nearest neighbours are listed, so longer bonds may be left out.", "The remaining notes are on the crystal's structure and ground state.", "Without spin–orbit coupling, a narrow gap in r²SCAN+rVV10 of a compound of Sb, Te, Hg or Tl can be too wide as well as too narrow.", "With spin–orbit coupling a gap in r²SCAN+rVV10 is usually too narrow, so it needn't be nearer the real one than the gap without."], "structure": {"cell": {"a": 7.145, "c": 7.215}, "sites": [["In", "2c", "1/3", "2/3", 0], ["Ge", "2e", 0, 0, 0.1667], ["Te", "6k", 0.3468, 0, 0.2639]], "relaxed_in": "r²SCAN+rVV10", "starting_structure": "a calculated one, made by putting other elements into a structure from the Materials Project or the Crystallography Open Database and relaxing it with the learned potential PET-OMat"}, "values": {"host_band_gap_eV": 1.05, "stable_charges": [1, -1], "transition_levels": [{"charges": "+1/-1", "above_valence_band_eV": 0.77, "below_conduction_band_eV": 0.29}]}, "ground_state": {"method": "r²SCAN+rVV10", "program": "our DFT code", "energy_above_hull_meV_per_atom": 0, "magnetic_order": "none"}, "notes_on_the_results": {"notes": ["VASP then ran HSE06 on three of the defect's structures and on the perfect cell, with the atoms held. Those are the states that were stable in r²SCAN or might become so, and the hybrid hasn't tested any other charge. The valence-band top is the perfect cell's highest level, moved by r²SCAN's step from its k-point to the true top, and the gap of 1.1 eV is HSE06's by our DFT code. These values leave out spin–orbit coupling, which narrows the ground state's gap by 0.24 eV.", "As the Fermi level rises through the gap, the defect's charge goes from +1 to −1. (+1/−1) lies 0.77 eV above the valence-band top and 0.29 eV below the conduction-band bottom. It takes more than one electron at once (negative U), and there the charge 0 lies 0.27 eV higher by a hydrogen-like estimate.", "Counting from the valence-band top, the study from r²SCAN+rVV10's energies, in the same gap, has (+1/−1) at 0.63 eV.", "At a charge of +1, it has 1 Ge at 1.80 Å, where Te had 1 Ge at 2.58 Å and 2 In at 3.01 Å (of which 2 In are now 3.66 Å away), and lies 0.8 Å off the site. At a charge of −1, it has 2 In at 2.25 Å, where Te had 1 Ge at 2.58 Å and 2 In at 3.01 Å (of which 1 Ge is now 2.84 Å away), and lies 1.3 Å off the site, and 2 Ge atoms have moved 0.6 to 0.7 Å towards the defect's site."]}, "run_times": {"this_property": ["Our DFT code, r²SCAN single point, 2 runs (10 atoms): 10 s (4×4×4 k-mesh) and 15 s (150 k-points) on 4 vCPUs (AMD EPYC).", "Our DFT code, r²SCAN single point with band energies (10 atoms, 81 k-points, bands at 65 k-points): 20 s on 16 vCPUs (Intel Xeon).", "Our DFT code, r²SCAN single point with band energies, 4 runs (10 atoms): from 11 s (4×4×4 k-mesh, bands at 4 k-points) to 24 s (81 k-points, bands at 54 k-points) on 4 vCPUs (AMD EPYC), summing to 68 s.", "Our DFT code, HSE06 single point with band energies (10 atoms, 4×4×4 k-mesh, bands at 5 k-points): 2.1 min on 16 vCPUs (AMD EPYC).", "Our DFT code, r²SCAN DFPT Γ-point phonons, permittivity and Born charges with their ground state (10 atoms, 81 k-points, further k-points of its own for the field's response): 75 s on 16 vCPUs (AMD EPYC).", "pydefect, finite-size charge corrections, 12 runs: 2 s each on 4 vCPUs, summing to 24 s.", "Its runs, timed or not, include those on the perfect crystal, and the semilocal search for the defect's structures."]}}